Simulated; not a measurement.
{"formula": "ZnGa3ON3", "space_group": "P1", "property": "point defect", "of": {"defect": "N on O's site", "site": ["O", "1a", 0.1554, 0.8286, 0.4501]}, "method": {"name": "r²SCAN supercell at one k-point, searched from several starting structures in PBEsol, corrected for its size, and set against HSE06's band edges", "program": "VASP 6.6.1, with our DFT code for the band edges and the permittivity, and pydefect 0.10.1 for the correction", "known_error": "This sort of defect wasn't checked systematically, but donors' levels deeper than 0.1 eV were 0.4 eV from measured ones on average, and anion vacancies' 0.6 eV, and localised holes were up to 0.8 eV too deep; formation energies were 0.5 eV off for Schottky and Frenkel pairs, nearly all in halides, and a like calculation of neutral oxygen vacancies was 0.8 eV off."}, "notes": ["The remaining notes are on the crystal's structure and ground state.", "The gap of an oxide of Zn, Cd, In or tetravalent Sn in r²SCAN is often half the real one."], "caution": "Some of these results are doubtful; see the notes after them.", "structure": {"cell": {"a": 6.395, "b": 6.395, "c": 10.393, "alpha": 90.03, "beta": 90.05, "gamma": 119.99}, "sites": [["Zn", "1a", 0, 0, 0], ["Zn", "1a", 0.1609, 0.8238, 0.2469], ["Zn", "1a", 0.4902, 0.496, 0.4992], ["Zn", "1a", 0.6615, 0.8387, 0.7503], ["Ga", "1a", 0.1494, 0.3239, 0.7559], ["Ga", "1a", 0.1569, 0.3376, 0.2557], ["Ga", "1a", 0.1579, 0.8303, 0.7543], ["Ga", "1a", 0.4832, 0.9973, 0.0055], ["Ga", "1a", 0.4829, 0.487, 0.0044], ["Ga", "1a", 0.5011, 0.0031, 0.5057], ["Ga", "1a", 0.6481, 0.828, 0.2561], ["Ga", "1a", 0.6577, 0.3231, 0.7541], ["Ga", "1a", 0.6584, 0.3285, 0.2543], ["Ga", "1a", 0.983, 0.4841, 0.5039], ["Ga", "1a", 0.985, 0.0023, 0.5061], ["Ga", "1a", 0.9913, 0.4963, 0.0042], ["O", "1a", 0.1554, 0.8286, 0.4501], ["O", "1a", 0.4846, 0.4846, 0.7016], ["O", "1a", 0.6442, 0.8216, 0.9498], ["O", "1a", 0.9831, 1.0011, 0.1995], ["N", "1a", 0.1498, 0.326, 0.4403], ["N", "1a", 0.1599, 0.338, 0.9402], ["N", "1a", 0.16, 0.8228, 0.9407], ["N", "1a", 0.4841, 0.9993, 0.69], ["N", "1a", 0.4898, 0.4957, 0.1915], ["N", "1a", 0.4992, 0.0016, 0.1899], ["N", "1a", 0.6564, 0.3294, 0.9406], ["N", "1a", 0.6594, 0.3262, 0.4404], ["N", "1a", 0.6602, 0.8367, 0.441], ["N", "1a", 0.9837, 0.4865, 0.19], ["N", "1a", 0.9896, 0.4962, 0.6905], ["N", "1a", 0.9998, 0.9996, 0.6908]], "relaxed_in": "r²SCAN", "starting_structure": "a calculated one from the Open Quantum Materials Database"}, "values": {"host_band_gap_eV": 2.61, "stable_charges": [0, -1], "further_charges_may_be_stable": true, "transition_levels": [{"charges": "0/-1", "above_valence_band_eV": 0.34, "below_conduction_band_eV": 2.27}], "formation_energy_with_fermi_level_at_valence_band_top_eV": {"+1": 2.59, "0": 2.17, "-1": 2.51}, "formation_energy_with_fermi_level_in_mid_gap_eV": 1.2, "growth_for_these_energies": {"chemical_potentials_from_elements_at_0_K_eV": {"N": -0.88, "O": -3.31}, "in_equilibrium_with": ["the phases into which the crystal would decompose, in its place", "elemental Zn", "solid GaN from the Materials Project", "solid ZnGaON from our own calculations", "solid ZnGa₂O₄ from the Materials Project"]}, "unpaired_electrons": {"0": 1, "-1": 0}}, "ground_state": {"method": "r²SCAN", "program": "our DFT code", "energy_above_hull_meV_per_atom": 32, "magnetic_order": "none"}, "notes_on_the_results": {"notes": ["Charges from +1 to −1 were calculated, in a supercell of 96 atoms whose images lie 11.1 Å apart. There, at one mean-value k-point, away from Γ, VASP relaxed eleven defect structures with PBEsol, and then, with r²SCAN, the best at each charge that the defect held. A relaxation stops, often at its first step in the second functional, once it is predicted to gain under 4 meV more in the first or 8 meV in the second, and that gain is counted. One that runs out of steps may have up to 50 meV left. The size correction (after Kumagai and Oba) uses a static permittivity of 9.6 to 10.9 by axis. Of three sites it is on the one that is lowest at a charge of −1, by 0.32 and 0.40 eV in PBEsol. Its other charges were started only there, and on another site its levels may differ. Of the four sites that O has, only three were calculated.", "Aligned by the mean electrostatic potential, HSE06's valence-band top lies 0.64 eV below r²SCAN's, and its conduction-band bottom 0.30 eV above r²SCAN's, whose gap is 1.67 eV with the supercell's settings. Unless it is said below, a deep level stays put while those edges move, so its depth changes by that edge's shift.", "At the level (0/−1) the hole is localised on a single N (one with 3 Ga and 1 Zn neighbours), though it is at the point of spreading. Its energy is taken from the orbital that it empties, in the distorted cell with that orbital filled, since r²SCAN would spread it out, and moves with the valence-band top from r²SCAN to HSE06. In our tests holes that spread this far over their neighbours came out 0.2 to 0.3 eV too deep in a cell of the usual size. So this acceptor may really be shallow. It isn't known whether the defect can turn positive, since no starting structure put a second hole into the first one's distortion.", "At a charge of −1, it has 3 Ga at 1.94 Å and 1 Zn at 1.98 Å, where O had 3 Ga at 1.99 Å and 1 Zn at 2.11 Å. At a charge of 0 the defect has the localised hole. 34% of its orbital is on one N, with 13% on one Zn and 9% on another N nearby. The first N's 3 bonds to Ga, of 1.94 Å, lengthen by 0.04 Å, and its bond to Zn, of 1.98 Å, lengthens by 0.16 Å.", "By these energies the crystal can't form from N₂ and O₂ at 1000 K and 1 bar (−1.03 eV for N and −1.10 eV for O), so, of the growths that its competing phases allow, the one that needs the least of those gases is taken, whether or not it is the best. These energies put the crystal 32 meV per atom above its competing phases of other formulas, so it is taken as level with them, which narrows the chemical potentials' range or fixes them.", "The following capture's numbers are only for information, and aren't settled, since the carrier is loosely trapped, and in GaN such a one's emission came out 0.8 eV too low. At a charge of 0 the defect can capture an electron from the conduction-band bottom, which frees 2.28 eV. The atoms then move, by 1.7 amu^½ Å in mass-weighted distance, and give 0.54 eV to phonons, so the emission peaks at 1.74 eV. Of that relaxation, 0.17 eV is the correction for the cell's size, mostly for the ions' polarisation beyond it. The motion and its forces are only those within the cell. By the forces that set off that motion, the phonons' mean energy is 54 meV, and so the Huang–Rhys factor is 9.9. That makes the band 0.40 eV wide at half its height in the cold, and 0.46 eV at 300 K. The two states' parabolas cross 1.4 eV up, which is the classical barrier to capture without light. Any error in HSE06's gap passes into these energies.", "With the Fermi level less than 0.10 eV below the conduction-band bottom its energy is below zero, so it would form until it had pushed the Fermi level back.", "At a charge of +1, where it isn't stable, the last carriers may be the band's own, which only so small a cell holds near the defect. Only the nearest neighbours are listed, so longer bonds may be left out. HSE06 often makes so wide a gap too narrow, by a few tenths of an eV or, in the widest, by over 2 eV, so levels may lie further from one edge or both than is given, and one just inside the true gap may be missed. The edges' error also passes into the formation energies of charged states, and of those with a shallow or localised carrier."]}, "run_times": {"this_property": ["Our DFT code, r²SCAN single point (32 atoms, 32 k-points): 27 s on 4 vCPUs (Intel Xeon 6975P-C).", "Our DFT code, HSE06 single point (32 atoms, 32 k-points): 8.1 min on 16 vCPUs (AMD EPYC).", "Our DFT code, r²SCAN single point with band energies (32 atoms, 60 k-points, bands at 4 k-points): 56 s on 16 vCPUs (Intel Xeon).", "Our DFT code, r²SCAN DFPT Γ-point phonons, permittivity and Born charges with their ground state (32 atoms, 60 k-points, 120-point k-mesh for the density and further k-points of its own for the field's response): 13 min on 16 vCPUs (AMD EPYC).", "pydefect, finite-size charge corrections, 17 runs: 2 to 3 s each on 4 vCPUs (AMD EPYC), summing to 42 s.", "Its runs, timed or not, include those on the perfect crystal, and any on an element, but not those behind its hull of competing phases."]}}